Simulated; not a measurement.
{"material": "amorphous SiO₂/largely crystalline HfO₂ with an oxide layer of 50% Ga and 50% Tc", "family": "dipole layers between amorphous silica and largely crystalline hafnia", "design": {"dopant": "Ga", "codopant": "Tc", "share": 50}, "added_cations_1e14_per_cm2": {"Ga": 3.63, "Tc": 3.63}, "method": "Learned potentials made this structure. NEP89 quenched the two films, and PET-MAD relaxed them, and then, with every mass set to 25 u, melted the middle of the stack at 5000 K, held it at 3200 K for 4.5 ps, cooled it to 1400 K in 9 ps and then to 100 K, and relaxed it. r²SCAN at 500 eV (PAW, Γ point, dipole correction) then relaxed it for up to 12 steps, towards 0.12 eV/Å. Atoms tagged 0 stayed where the potentials put them, and those tagged 2 moved as one body. The undoped stacks' and crystalline oxides' values were calculated beforehand in the DFT code, with the same PAW files. A threshold shift is the vacuum step of a blank, which is the same stack with a layer of HfO₂, less this stack's. In trials with Tc alone, no chain of bonds joined the silica to the hafnia in 8 of 11 cells. The shift of such a cell is that of two separate faces with the oxide between them, and not of a bonded gate stack.", "check_against_measurements": "This method missed its check: for six elements, differences between mean shifts were 0.32 V off, where 0.25 was allowed and predicting no change gives 0.44. That supports a large change's direction, and not its size. The other quantities are unchecked. No measured shift was compared for Ga. No measured shift was compared for Tc.", "limits": "There is no silicon channel, gate metal or fixed charge, and the layer was put at the interface by hand. The potentials have no explicit long-range electrostatics. PET-MAD's energies favour large dipoles more than r²SCAN's do, so it probably exaggerates differences between layers. The slab's free faces can set its gap. The melt's height is fixed by an assumed volume for each oxide, which the added thickness mostly repeats.", "note": "This is one small glass. Its step scatters from glass to glass by 0.6 to 1.2 V, depending on the layer, so only the mean of many is a prediction. A state's shares are as the DFT code divides it among the atoms, and another division would give other shares.", "zero_of_the_shifts": "The blank only adds HfO₂ to HfO₂, which should shift nothing, yet its vacuum step lies 0.26 ± 0.05 V from that of the stack with no layer, for an unknown cause. So the zero of these shifts is unsure by about that much, and those from the blank were mostly more negative than the measured ones. This layer's mean shift is negative from the blank and positive from the stack with no layer, so the calculation doesn't show which way it moves a threshold.", "threshold_shift_of_all_cells_V": {"mean": -0.066, "standard_error": 0.079, "cells": 108, "mean_from_the_stack_with_no_layer": 0.228}, "r2SCAN": {"vacuum_step_hafnia_less_silica_eV": -1.096, "slab_gap_eV": 2.068, "highest_filled_state_shares": {"O": 0.95, "Si": 0.0, "Hf": 0.04, "Ga": 0.01, "Tc": 0.0}, "lowest_empty_state_shares": {"O": 0.49, "Si": 0.0, "Hf": 0.03, "Ga": 0.0, "Tc": 0.48}, "threshold_shift_V": -0.765, "largest_force_left_eV_per_angstrom": 0.094, "dopants": {"Ga": {"effective_coordination_number": 3.89, "oxygen_bond_angstrom": 1.852, "share_of_its_oxygens_on_Si": 0.2, "share_of_its_oxygens_on_Hf": 0.73}, "Tc": {"effective_coordination_number": 3.89, "oxygen_bond_angstrom": 1.71, "share_of_its_oxygens_on_Si": 0.06, "share_of_its_oxygens_on_Hf": 0.25}}, "Si_O_Si_bridges": 46, "oxygens_on_one_Si": 4, "O_O_bonds": 0}, "structure_from_the_learned_potentials": {"cell_angstrom": [10.5, 10.5, 30.0], "elements": "O O O O Si O Si O O O O O Si O O Si Si Si O Si Si O O O Si O Si O O Si O O O Si O O O O O Si Si O O Si O O O O O Si Si O O O O O O Si Si O Si O O O Si Si O O Si O O Si O Hf Hf O O O O O O O O O O O O Hf O O Hf Hf O O O Hf Hf O O Hf O Hf Hf O Hf Hf Hf Hf O O Hf O Hf O O O O O O O O O O Hf O O O O Hf Hf Hf Hf O O O O Hf O Hf O O Hf O O O O O O O O Ga Tc O Tc O Ga O O Ga Tc Tc O O O O O O O Ga O O O", "tags": "0100111100100001010001101111000100100000111011001000101111110001101011012121122222111221122212221112111211211122221211112111212221121222222121111111111111111111111111111111", "positions_angstrom": [[7.958, 3.794, 7.397], [6.074, 8.502, 9.815], [5.118, 6.359, 5.097], [9.864, 5.05, 5.846], [2.844, 9.841, 9.236], [0.724, 2.899, 9.484], [3.433, 4.307, 10.784], [6.03, 9.645, 19.605], [9.252, 0.925, 7.548], [0.346, 1.408, 5.415], [4.774, 3.546, 11.3], [6.62, 9.999, 7.411], [1.799, 3.466, 8.359], [5.679, 4.941, 7.185], [5.818, 0.955, 5.238], [1.221, 8.389, 11.279], [1.825, 1.175, 6.093], [5.964, 8.556, 11.444], [1.164, 7.209, 6.304], [4.845, 2.131, 5.788], [5.746, 4.946, 5.553], [6.516, 3.544, 9.438], [6.96, 2.182, 11.676], [1.703, 10.051, 6.098], [0.932, 1.422, 10.116], [4.553, 8.084, 12.116], [7.867, 6.254, 11.436], [7.099, 4.851, 11.587], [5.318, 7.782, 7.426], [0.31, 5.913, 6.878], [3.46, 8.271, 5.752], [10.301, 7.782, 14.451], [8.858, 8.914, 8.577], [5.643, 9.071, 8.36], [2.525, 9.079, 10.613], [2.117, 8.838, 8.177], [7.311, 4.863, 5.088], [4.976, 3.59, 5.036], [1.847, 2.175, 7.381], [2.095, 8.552, 6.578], [9.459, 7.504, 9.165], [0.386, 9.387, 12.22], [7.824, 0.505, 9.847], [9.296, 1.217, 5.918], [9.236, 6.144, 12.339], [3.109, 3.874, 9.232], [4.357, 10.012, 8.678], [9.771, 6.56, 7.903], [8.337, 6.627, 9.952], [6.4, 3.652, 7.869], [5.002, 7.804, 5.826], [8.697, 2.614, 5.342], [0.216, 7.745, 10.166], [8.28, 0.032, 5.369], [10.399, 0.247, 9.667], [8.822, 0.472, 12.347], [3.752, 5.92, 10.808], [9.023, 0.015, 8.859], [7.507, 0.674, 11.44], [1.942, 7.274, 12.207], [6.719, 10.214, 5.773], [3.318, 1.574, 5.515], [5.481, 2.404, 7.298], [9.659, 5.788, 18.861], [10.421, 0.389, 12.646], [8.514, 4.124, 5.9], [2.36, 0.852, 9.563], [6.064, 8.851, 5.149], [6.343, 3.524, 11.025], [7.042, 7.494, 12.036], [1.253, 4.799, 7.61], [3.518, 6.797, 12.175], [6.266, 2.383, 23.14], [7.427, 9.221, 21.0], [7.73, 2.38, 24.533], [4.752, 0.683, 21.432], [10.291, 4.165, 21.271], [1.013, 5.883, 23.143], [1.013, 9.388, 23.14], [1.016, 2.386, 23.15], [8.988, 9.396, 22.942], [3.777, 7.637, 24.899], [3.839, 0.487, 19.183], [6.006, 0.719, 14.694], [3.598, 4.77, 16.58], [6.583, 4.128, 24.962], [3.74, 9.397, 22.943], [5.904, 0.772, 18.242], [6.19, 5.533, 16.244], [3.775, 4.135, 24.91], [5.153, 7.631, 23.433], [7.735, 5.88, 24.532], [6.195, 2.198, 19.65], [1.338, 7.636, 24.952], [8.991, 2.384, 22.95], [5.147, 0.633, 23.432], [2.293, 3.383, 17.049], [5.984, 2.712, 16.832], [5.124, 7.725, 21.259], [10.397, 0.636, 23.435], [2.309, 2.617, 20.771], [4.16, 9.467, 20.658], [2.473, 10.296, 17.796], [6.588, 7.631, 24.958], [5.973, 5.805, 20.688], [7.672, 2.432, 21.002], [7.735, 9.385, 24.529], [4.162, 2.444, 20.484], [0.275, 0.664, 21.303], [9.04, 1.982, 19.638], [2.485, 5.883, 24.529], [6.262, 9.382, 23.143], [2.484, 2.384, 24.537], [9.023, 4.135, 24.906], [2.756, 9.051, 16.319], [1.331, 0.633, 24.961], [0.906, 5.126, 16.595], [0.417, 7.761, 17.407], [2.348, 9.043, 19.848], [7.494, 0.584, 21.553], [9.022, 0.632, 24.907], [10.392, 7.584, 21.269], [5.029, 4.109, 21.317], [9.21, 5.89, 20.853], [6.58, 0.633, 24.958], [0.514, 0.02, 18.613], [3.773, 0.636, 24.906], [1.334, 4.137, 24.964], [10.4, 7.636, 23.43], [0.488, 2.597, 20.247], [4.252, 9.706, 15.192], [10.399, 4.133, 23.438], [3.845, 3.062, 18.489], [8.99, 5.886, 22.946], [9.027, 7.637, 24.899], [3.742, 5.881, 22.946], [2.484, 9.388, 24.527], [3.74, 2.388, 22.951], [5.147, 4.13, 23.437], [0.867, 5.246, 13.977], [6.264, 5.879, 23.147], [0.459, 9.4, 20.478], [3.212, 0.29, 14.01], [5.195, 3.322, 14.176], [0.248, 0.761, 14.169], [2.321, 3.94, 11.884], [8.864, 5.618, 15.121], [3.704, 5.886, 13.496], [0.753, 1.457, 11.721], [7.618, 7.142, 20.786], [2.617, 4.42, 13.63], [6.118, 7.241, 16.494], [4.975, 7.695, 17.65], [6.279, 2.387, 15.059], [6.37, 10.073, 11.869], [1.884, 1.319, 14.678], [1.969, 6.16, 18.948], [7.71, 0.436, 17.57], [5.027, 4.321, 17.577], [0.628, 6.179, 17.939], [9.954, 6.216, 14.002], [2.041, 1.339, 16.616], [8.997, 9.447, 19.787], [7.834, 2.82, 14.616], [7.633, 4.546, 20.903], [5.633, 8.134, 15.02], [4.607, 0.204, 16.838], [0.889, 3.284, 18.477], [9.172, 0.405, 18.579], [7.623, 7.779, 17.017], [2.257, 3.13, 14.866], [5.709, 5.383, 18.872]]}, "structure_after_r2SCAN": {"cell_angstrom": [10.5, 10.5, 30.0], "elements": "O O O O Si O Si O O O O O Si O O Si Si Si O Si Si O O O Si O Si O O Si O O O Si O O O O O Si Si O O Si O O O O O Si Si O O O O O O Si Si O Si O O O Si Si O O Si O O Si O Hf Hf O O O O O O O O O O O O Hf O O Hf Hf O O O Hf Hf O O Hf O Hf Hf O Hf Hf Hf Hf O O Hf O Hf O O O O O O O O O O Hf O O O O Hf Hf Hf Hf O O O O Hf O Hf O O Hf O O O O O O O O Ga Tc O Tc O Ga O O Ga Tc Tc O O O O O O O Ga O O O", "tags": "0100111100100001010001101111000100100000111011001000101111110001101011012121122222111221122212221112111211211122221211112111212221121222222121111111111111111111111111111111", "positions_angstrom": [[7.958, 3.794, 7.397], [6.079, 8.492, 9.805], [5.118, 6.359, 5.097], [9.864, 5.05, 5.846], [2.844, 9.846, 9.235], [0.734, 2.896, 9.488], [3.473, 4.315, 10.743], [6.218, 9.468, 19.465], [9.252, 0.925, 7.548], [0.346, 1.408, 5.415], [4.827, 3.607, 11.286], [6.62, 9.999, 7.411], [1.799, 3.466, 8.359], [5.679, 4.941, 7.185], [5.818, 0.955, 5.238], [1.218, 8.387, 11.272], [1.825, 1.175, 6.093], [5.954, 8.543, 11.43], [1.164, 7.209, 6.304], [4.845, 2.131, 5.788], [5.746, 4.946, 5.553], [6.546, 3.547, 9.434], [6.961, 2.161, 11.669], [1.703, 10.051, 6.098], [0.949, 1.415, 10.116], [4.526, 8.105, 12.09], [7.898, 6.257, 11.48], [7.212, 4.811, 11.603], [5.318, 7.782, 7.426], [0.31, 5.913, 6.878], [3.46, 8.271, 5.752], [10.469, 7.652, 14.665], [8.858, 8.914, 8.577], [5.643, 9.071, 8.36], [2.511, 9.105, 10.618], [2.117, 8.838, 8.177], [7.311, 4.863, 5.088], [4.976, 3.59, 5.036], [1.847, 2.175, 7.381], [2.095, 8.552, 6.578], [9.469, 7.506, 9.167], [0.362, 9.348, 12.233], [7.848, 0.502, 9.849], [9.296, 1.217, 5.918], [9.227, 6.274, 12.461], [3.131, 3.865, 9.202], [4.357, 10.012, 8.678], [9.771, 6.56, 7.903], [8.382, 6.635, 10.002], [6.4, 3.652, 7.869], [5.002, 7.804, 5.826], [8.697, 2.614, 5.342], [0.238, 7.748, 10.142], [8.28, 0.032, 5.369], [10.425, 0.239, 9.648], [8.832, 0.463, 12.35], [3.75, 5.937, 10.765], [9.039, 0.013, 8.859], [7.52, 0.659, 11.44], [1.938, 7.261, 12.185], [6.719, 10.214, 5.773], [3.318, 1.574, 5.515], [5.481, 2.404, 7.298], [9.845, 5.648, 18.723], [10.43, 0.364, 12.651], [8.514, 4.124, 5.9], [2.376, 0.863, 9.551], [6.064, 8.851, 5.149], [6.395, 3.527, 11.022], [6.986, 7.451, 12.033], [1.253, 4.799, 7.61], [3.515, 6.795, 12.141], [6.365, 2.215, 22.97], [7.628, 9.062, 20.831], [7.83, 2.213, 24.363], [4.9, 0.506, 21.267], [10.455, 3.994, 21.105], [1.112, 5.715, 22.973], [1.112, 9.22, 22.97], [1.115, 2.218, 22.98], [9.088, 9.228, 22.772], [3.876, 7.469, 24.729], [4.081, 0.278, 18.975], [6.175, 0.68, 14.515], [3.811, 4.64, 16.422], [6.682, 3.961, 24.792], [3.839, 9.23, 22.774], [6.056, 0.574, 18.084], [6.335, 5.488, 16.014], [3.874, 3.967, 24.74], [5.252, 7.464, 23.264], [7.834, 5.712, 24.362], [6.299, 2.0, 19.508], [1.437, 7.468, 24.782], [9.09, 2.216, 22.781], [5.246, 0.466, 23.262], [2.45, 3.332, 16.958], [6.164, 2.598, 16.702], [5.208, 7.524, 21.092], [10.496, 0.468, 23.265], [2.402, 1.889, 20.42], [4.325, 9.295, 20.492], [2.598, 10.194, 17.693], [6.687, 7.463, 24.788], [6.082, 5.64, 20.54], [7.799, 2.257, 20.834], [7.835, 9.217, 24.359], [4.272, 2.247, 20.336], [0.25, 0.466, 21.17], [9.172, 1.85, 19.452], [2.584, 5.715, 24.359], [6.362, 9.215, 22.974], [2.583, 2.217, 24.367], [9.122, 3.967, 24.736], [2.845, 8.999, 16.169], [1.43, 0.465, 24.791], [1.244, 5.299, 16.572], [0.809, 7.785, 17.837], [2.489, 8.974, 19.723], [7.622, 0.422, 21.408], [9.121, 0.465, 24.737], [10.481, 7.431, 21.096], [5.094, 3.952, 21.145], [9.312, 5.709, 20.711], [6.679, 0.466, 24.788], [0.664, 0.014, 18.506], [3.872, 0.468, 24.736], [1.434, 3.969, 24.794], [10.499, 7.468, 23.26], [0.61, 2.411, 20.051], [4.318, 9.646, 15.023], [10.498, 3.965, 23.268], [3.971, 2.962, 18.384], [9.089, 5.718, 22.776], [9.126, 7.469, 24.729], [3.842, 5.713, 22.776], [2.583, 9.22, 24.357], [3.839, 2.22, 22.782], [5.246, 3.962, 23.267], [0.894, 5.144, 13.866], [6.363, 5.711, 22.977], [0.583, 9.251, 20.313], [3.278, 0.302, 13.908], [5.359, 3.298, 14.092], [0.292, 0.724, 14.167], [2.365, 3.913, 11.83], [9.007, 5.451, 15.194], [3.722, 5.877, 13.45], [0.766, 1.421, 11.716], [7.731, 6.97, 20.636], [2.693, 4.375, 13.573], [6.269, 7.182, 16.28], [5.177, 7.602, 17.501], [6.454, 2.329, 14.921], [6.391, 10.048, 11.854], [1.947, 1.278, 14.634], [2.178, 5.85, 19.151], [7.86, 0.307, 17.39], [5.198, 4.166, 17.46], [0.925, 6.106, 18.063], [10.033, 6.153, 14.082], [2.187, 1.292, 16.558], [9.138, 9.294, 19.569], [8.018, 2.762, 14.507], [7.744, 4.369, 20.784], [5.709, 8.073, 14.835], [4.778, 0.131, 16.619], [1.047, 3.341, 18.388], [9.316, 0.271, 18.389], [7.804, 7.729, 16.698], [2.299, 3.097, 14.797], [5.915, 5.237, 18.708]]}, "run_times": ["melt and quench of 2 cells with the learned potential PET-MAD, 64 runs (172 atoms): 3,094 to 6,171 s each on 4 vCPUs (AMD EPYC, Intel Xeon).", "r²SCAN relaxation, 128 runs (172 atoms): 133 to 1,219 s each on 16 vCPUs (AMD EPYC, Intel Xeon).", "HSE06 single point, 4 runs (172 atoms): 680 to 1,584 s each on 16 vCPUs (AMD EPYC, Intel Xeon)."]}